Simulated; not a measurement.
{"formula": "Cu4AuZn5", "space_group": "P4/mmm", "property": "Mössbauer parameters", "of": {"nucleus": "197Au"}, "method": {"name": "r²SCAN", "program": "dft", "known_error": "Those of linear gold(I) were 11 to 38% too small, and those of square-planar gold(III) up to 1.9 mm/s off, most of all where the measured one is near zero."}, "notes": ["Spin–orbit coupling is left out, which can move the gradients at and beside Au. In our tests it moved some heavy elements' by next to nothing, and Bi's in Bi₂Se₃ by over half."], "caution": "Some of these results are doubtful; see the notes after them.", "values": {"sites": {"Au": {"isomer_shift_mm_per_s": null, "quadrupole_splitting_mm_per_s": 0.08}}}, "structure": {"cell": {"a": 2.984, "c": 14.695}, "sites": [["Cu", "2g", 0, 0, 0.2139], ["Cu", "2g", 0, 0, 0.4043], ["Au", "1a", 0, 0, 0], ["Zn", "1d", 0.5, 0.5, 0.5], ["Zn", "2h", 0.5, 0.5, 0.1177], ["Zn", "2h", 0.5, 0.5, 0.3084]], "relaxed_in": "r²SCAN", "starting_structure": "a calculated one from the Alexandria database"}, "ground_state": {"method": "r²SCAN", "program": "dft", "energy_above_hull_meV_per_atom": 9, "magnetic_order": "none"}, "notes_on_the_results": {"notes": ["The parameters are for atoms at rest. Velocities are for the γ ray of 77.3 keV. The splitting has the sign of eQVzz, for the ground level's tabulated quadrupole moment Q of +547 mb (Stone, IAEA, INDC(NDS)-0833, 2021).", "At Au the isomer shift comes out as +1.79 mm/s.", "At Au, a coarser mesh of k-points changes the quadrupole splitting by 0.04 mm/s.", "So its gradient, in 10²¹ V/m², isn't given as a value: Vzz = +0.75 along c and η = 0.", "By Löwdin's projections in the DFT code, Au's d orbitals hold 9.78 electrons, and dxy + dx²−y² − (dxz + dyz)/2 − dz² is +0.01, with z along the axis of Vzz. These counts move charge from anions to cations, so they compare only between sites with like neighbours, and to about 0.03 electron. A positive imbalance makes Vzz more positive, but uneven p orbitals, which aren't counted, often outweigh it.", "The isomer shift is against a source in Pt, from the density at the nucleus by a straight line that is fitted to the measured shifts of 12 sites. It misses those by nearly a fifth of their range, so the shift isn't given as a value."]}, "run_times": {"this_property": ["r²SCAN single point with electric field gradients (10 atoms, 2,888 k-points): 50 s on 4 vCPUs (Intel Xeon).", "r²SCAN single point with electric field gradients on a coarser k-mesh as a check (10 atoms, 1,350 k-points): 55 s on 4 vCPUs (Intel Xeon).", "r²SCAN single point (10 atoms, 676 k-points): 38 s on 4 vCPUs (AMD EPYC).", "Together these used 9.5 vCPU-minutes."]}}